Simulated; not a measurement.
{"formula": "La6N5S", "space_group": "C2/m", "property": "electric field gradients and quadrupole couplings", "method": {"name": "r²SCAN", "program": "dft", "known_error": "In our tests on 74 crystals, 83 quadrupole couplings of various elements lay typically 10% from the measured ones, and within 25% four times in five, though small ones can be far off."}, "notes": ["The gradients are for atoms at rest. Vzz is the tensor's principal value of largest size. A coupling is the size of eQVzz/h, for the isotope's tabulated quadrupole moment Q (Stone, IAEA, INDC(NDS)-0833, 2021). A site's number counts its element's sites in the structure's order."], "caution": "Some of these results are doubtful; see the notes after them.", "structure": {"cell": {"a": 6.633, "b": 11.487, "c": 6.606, "beta": 109.63}, "sites": [["La", "4i", 0.2347, 0, 0.7707], ["La", "8j", 0.2334, 0.1795, 0.2451], ["N", "2a", 0, 0, 0], ["N", "4g", 0, 0.332, 0], ["N", "4h", 0, 0.169, 0.5], ["S", "2d", 0, 0.5, 0.5]], "relaxed_in": "r²SCAN", "starting_structure": "a calculated one from the Alexandria database"}, "values": {"sites": {"La1": {"Vzz_1e21_V_per_m2": -3.48, "asymmetry": 0.17, "isotope": "139La", "quadrupole_coupling_size_MHz": 17.3, "highest_NQR_line_MHz": 3.71}, "La2": {"Vzz_1e21_V_per_m2": -2.86, "asymmetry": 0.17, "isotope": "139La", "quadrupole_coupling_size_MHz": 14.3, "highest_NQR_line_MHz": 3.05}, "N1": {"Vzz_1e21_V_per_m2": -2.22, "asymmetry": 0.2, "Vzz_axis": "towards a neighbouring La", "isotope": "14N", "quadrupole_coupling_size_MHz": 1.1, "highest_NQR_line_MHz": 0.879}, "N2": {"Vzz_1e21_V_per_m2": 1.27, "asymmetry": 0.22, "Vzz_axis": "towards a neighbouring La", "isotope": "14N", "quadrupole_coupling_size_MHz": 0.63, "highest_NQR_line_MHz": 0.507}, "N3": {"Vzz_1e21_V_per_m2": -0.49, "asymmetry": 0.95, "Vzz_axis": "towards a neighbouring La", "isotope": "14N", "quadrupole_coupling_size_MHz": 0.241, "highest_NQR_line_MHz": 0.238}, "S": {"Vzz_1e21_V_per_m2": 0.37, "asymmetry": 0.66, "isotope": "33S", "quadrupole_coupling_size_MHz": 0.614, "highest_NQR_line_MHz": 0.328}}}, "ground_state": {"method": "r²SCAN", "program": "dft", "energy_above_hull_meV_per_atom": 33, "magnetic_order": "none"}, "notes_on_the_results": {"notes": ["By Löwdin's projections, N1's p orbital along the axis of Vzz holds 1.42 electrons, and the two across it 1.37 each on average; N2's p orbital along the axis of Vzz holds 1.36 electrons, and the two across it 1.39 each on average; N3's p orbital along the axis of Vzz holds 1.39 electrons, and the two across it 1.38 each on average. These counts move charge from anions to cations, so they compare only between sites with like neighbours, and to about 0.03 electron. In our tests an imbalance of under 0.2 electron followed the gradient poorly.", "At La1, La2 and S, a coarser mesh of k-points may change the gradient by up to a quarter, or by 0.04 × 10²¹ V/m² where it is small.", "Where the asymmetry is near 1, Vzz's sign and axis say little.", "The remaining notes are on the crystal's structure and ground state.", "The ground state's Fermi level lies about 0.8 eV above a gap of about 0.3 eV, with 1 electron between them for every 12 atoms."]}, "run_times": {"this_property": ["r²SCAN single point with electric field gradients, 2 runs (12 atoms): 13 s (448 k-points) and 22 s (864 k-points) on 16 vCPUs (AMD EPYC).", "r²SCAN single point (12 atoms, 448 k-points): 15 s on 16 vCPUs (AMD EPYC).", "Together these used 13 vCPU-minutes."]}}